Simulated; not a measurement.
{"formula": "AlN", "space_group": "P6_3mc", "property": "point defect", "of": {"defect": "Sn on Al's site"}, "method": {"name": "HSE06 supercell at one k-point, with the atoms relaxed from where r²SCAN left them after a search in PBEsol, and corrected for its size, with r²SCAN's changes of energy in a larger supercell of 156 atoms", "program": "VASP 6.6.1, with our DFT code for the band gap and the permittivities, and pydefect 0.10.1 for the correction", "known_error": "Twenty donors' levels were 0.13 eV from measured ones on average, but the eight deeper than 0.1 eV were 0.3 off and the worst 1.2; those tests had no larger supercell and no relaxation in the hybrid. This method failed a later check on impurities of many sorts, though it would have passed without the cases in Ge. It missed 11 of 52 measured levels, and we allowed at most a fifth. With each missed one put at a band edge, it was off by 17% of the gap on average, and a guess of mid-gap by 24%. That leaves out 54 more, which it hadn't settled or hadn't been run for. Of the 33 in hosts other than Ge it missed 2, and was off by 9%, against that guess's 24%."}, "notes": ["Charges from +1 to −3 were calculated, in a supercell of 64 atoms whose images lie 9.6 Å apart. There, at one mean-value k-point, away from Γ, VASP relaxed 19 defect structures with PBEsol, and then, with r²SCAN, the best at each charge that the defect held. A relaxation stops, often at its first step in the second functional, once it is predicted to gain under 4 meV more in the first or 8 meV in the second, and that gain is counted. One that runs out of steps may have up to 50 meV left. The size correction (after Kumagai and Oba) uses a static permittivity of 7.7 to 9.1 by axis.", "Only the nearest neighbours are listed, so longer bonds may be left out.", "The remaining notes are on the crystal's structure and ground state.", "The gap in r²SCAN is typically 20 to 30% too narrow, by our tests."], "caution": "Some of these results are doubtful; see the notes after them.", "structure": {"cell": {"a": 3.107, "c": 4.979}, "sites": [["Al", "2b", "1/3", "2/3", 0], ["N", "2b", "1/3", "2/3", 0.3816]], "relaxed_in": "r²SCAN", "starting_structure": "a measured one from the Crystallography Open Database"}, "values": {"host_band_gap_eV": 5.6, "stable_charges": [1, -1], "transition_levels": [{"charges": "+1/-1", "above_valence_band_eV": 4.52, "below_conduction_band_eV": 1.08}]}, "ground_state": {"method": "r²SCAN", "program": "our DFT code", "energy_above_hull_meV_per_atom": 0, "magnetic_order": "none"}, "notes_on_the_results": {"notes": ["VASP then relaxed the perfect cell and five of the defect's structures in HSE06, on the same lattice. The perfect cell's atoms hardly moved. The valence-band top is the perfect cell's highest level, moved by r²SCAN's step from its k-point to the true top, and the gap of 5.6 eV is HSE06's by our DFT code.", "With r²SCAN, VASP also relaxed the states that are stable or nearly so in a larger supercell, of 156 atoms whose images lie 12.3 Å apart, and corrected them likewise. That changed their energies by −0.05 eV at +1, −0.04 eV at 0, +0.08 eV at −1 and +0.08 eV at −2. HSE06 wasn't run in that cell, and its energies at those charges are given the same changes.", "As the Fermi level rises through the gap, the defect's charge goes from +1 to −1. (+1/−1) lies 4.52 eV above the valence-band top and 1.08 eV below the conduction-band bottom. It takes more than one electron at once (negative U), and there the charge 0 lies 0.22 eV higher.", "Counting from the valence-band top, the study from r²SCAN's energies, in the same gap, has (+1/−1) at 4.58 eV.", "At a charge of +1, it has 4 N at 2.02 Å, where Al had 4 N at 1.89 Å. At a charge of −1, it has 3 N at 2.14 Å, where Al had 4 N at 1.89 Å (of which 1 N is now 2.72 Å away), and one N atom has moved 0.9 Å away from the defect's site.", "The defect's own relaxation in HSE06 gained 0.01 eV at +1, 0.00 eV at 0, 0.01 eV at −1, 0.01 eV at −2 and 0.02 eV at −3.", "The following capture's numbers are only for information, and aren't settled, since one of its two states isn't counted as stable. At a charge of −1 the defect can capture a hole from the valence-band top, which frees 4.30 eV. The atoms then move, by 2.6 amu^½ Å in mass-weighted distance, and give 1.15 eV to phonons, so the emission peaks at 3.15 eV. Of that relaxation, 0.24 eV is the correction for the cell's size, mostly for the ions' polarisation beyond it. The motion and its forces are only those within the cell. By the forces that set off that motion, the phonons' mean energy is 64 meV, and so the Huang–Rhys factor is 18. That makes the band 0.64 eV wide at half its height in the cold, and 0.69 eV at 300 K. The two states' parabolas cross 2.2 eV up, which is the classical barrier to capture without light. Any error in HSE06's gap passes into these energies. This capture is at the level (0/−1), 4.30 eV above the valence-band top and 1.30 eV below the conduction-band bottom. That isn't among the levels above, since the state at a charge of 0 misses being stable by 0.22 eV where it comes nearest. In that state, with one unpaired electron and 89% of the atoms' spin on one Sn and four N, it has 4 N at 2.11 to 2.23 Å, where Al had 4 N at 1.89 Å.", "HSE06 often makes so wide a gap too narrow, by a few tenths of an eV or, in the widest, by over 2 eV, so levels may lie further from one edge or both than is given, and one just inside the true gap may be missed.", "The functionals r²SCAN, HSE06 and DD-RSH-CAM agree that this defect can turn positive (a donor level) or negative (an acceptor level), and that it is stable at a charge of +1 and −1. A level counts here however deep it is, and needn't dope the crystal. The one level that can be compared is (+1/−1): r²SCAN, HSE06 and DD-RSH-CAM put it 82%, 81% and 81% of the way up their gaps, and differ by 1% of the gap. These results aren't independent: each hybrid starts from r²SCAN's structures and spins and tries no other charge, and r²SCAN takes HSE06's band edges.", "Across a series of dopants on Al's site in this crystal, r²SCAN, HSE06 and DD-RSH-CAM mostly agree on the trend of the levels that all three give as values. Among 11 dopants, 52 pairs of those levels have the same charges and lie at least 5% of the gap apart in some functional, and all three put 49 of these pairs in the same order. That leaves out any level that one of them doesn't settle, on which they may agree less. On whether a dopant can turn positive, negative, both or neither anywhere in the gap, they agree for 10 of the 13 whose stable charges all three give.", "The remaining notes are on the crystal's structure and ground state.", "Only estimates put some other structures of this formula higher, so one may still be lower. They rest partly on a stored DFT result in our DFT code's r²SCAN, and partly on structures that a learned potential relaxed, and DFT didn't."]}, "run_times": {"this_property": ["Our DFT code, r²SCAN single point (4 atoms, 320 k-points): 4 s on 4 vCPUs (AMD EPYC).", "Our DFT code, HSE06 single point (4 atoms, 144 k-points): 3 s on 16 vCPUs (AMD EPYC).", "Our DFT code, r²SCAN single point with band energies (4 atoms, 600 k-points, bands at 4 k-points): 4 s on 4 vCPUs (AMD EPYC).", "Our DFT code, r²SCAN DFPT Γ-point phonons, permittivity and Born charges with their ground state (4 atoms, 320 k-points, further k-points of its own for the field's response): 8 s on 4 vCPUs (Intel Xeon).", "pydefect, finite-size charge corrections, 28 runs: 1 to 3 s each on 4 vCPUs, summing to 58 s.", "Its runs, timed or not, include those on the perfect crystal, and the semilocal search for the defect's structures."]}}